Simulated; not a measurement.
{"formula": "VPt3", "space_group": "I4/mmm", "property": "surface energy and work function", "of": {"face": "(1 0 1)", "termination": "half a plane of V, with Pt at 0.87 Å beneath it as cut"}, "method": {"name": "r²SCAN on a slab", "program": "dft", "known_error": "In our r²SCAN tests on four faces of Fe and Ni, work functions were 0.25 to 1.0 eV too low, and Fe's mean surface energy matched measurement; other magnets' are untested."}, "notes": ["The slab was started in the crystal's magnetic order, and no other was tried at the face.", "The surface stress is rough: in our test on one face of a metal, it went from 0.8 to 1.9 N/m with the mesh and the thickness.", "The moments are sizes, for each element's outermost atoms, however deep those lie. Each is within a sphere whose radius is about 0.4 of its atom's shortest bond, so a change in that bond at the face changes the value by that alone.", "The cut leaves half of one plane on each side, and a face that ends in a whole plane can have very different values.", "The cut breaks 35.3 V–Pt (2.73 to 2.76 Å) and 23.5 Pt–Pt (2.73 to 2.76 Å) bonds per nm², for the two new faces together.", "The slab is bare and stoichiometric. A learned potential (PET-OMat) chose its cut and starting positions, from which r²SCAN relaxed it. A reconstruction may have been missed, and no other thickness was tried.", "The values leave out spin–orbit coupling.", "The remaining notes are on the crystal's structure and ground state.", "r²SCAN can give a metal moments that are too large, or that the real one lacks, and can choose the wrong order."], "structure": {"cell": {"a": 3.861, "c": 7.91}, "sites": [["V", "2a", 0, 0, 0], ["Pt", "2b", 0, 0, 0.5], ["Pt", "4d", 0, 0.5, 0.25]], "relaxed_in": "r²SCAN", "starting_structure": "a measured one from the Crystallography Open Database", "slab": {"atoms": 24, "thickness_A": 10.4, "surface_cell": {"a": 4.81, "b": 7.27, "gamma": 103.5}}}, "values": {"surface_energy_J_per_m2": 2.36, "work_function_eV": 4.19, "tensile_surface_stress_averaged_over_directions_N_per_m": 0.8, "outer_atoms_move_out_from_slab_middle_A": {"V": -0.35}, "moment_within_spheres_of_topmost_atoms_μB": {"V": 1.7}, "their_moment_within_spheres_in_the_crystal_μB": {"V": 1.37}}, "ground_state": {"method": "r²SCAN", "program": "dft", "energy_above_hull_meV_per_atom": 0, "magnetic_order": "antiferromagnetic"}, "notes_on_the_results": {"notes": ["Another cut of this face gives 2.6 J/m², as the mean of its two sides.", "Another cut of this face gives 2.48 J/m², as the mean of its two sides."]}, "run_times": {"this_property": ["The learned potential PET-OMat, first guess at the structure, which DFT may not use (8 atoms): 8 s on 4 vCPUs (AMD EPYC).", "The learned potential PET-OMat, screening and relaxations of candidate slabs, 3 runs (at most 96 atoms): from 32 s (1 face) to 2.4 min (13 faces) on 16 vCPUs (AMD EPYC), summing to 3.5 min.", "r²SCAN relaxation in a fixed cell, 5 runs (24 atoms, spin-polarised, cell with vacuum): from 1.9 min (56 k-points, 4 steps) to 4.3 min (40 k-points, 5 steps) on 16 vCPUs, summing to 16 min.", "r²SCAN single point, 8 runs (spin-polarised): from 40 s (8 atoms, 1,700 k-points) to 3.9 min (24 atoms, 96 k-points, cell with vacuum) on 16 vCPUs (AMD EPYC), summing to 17 min.", "Together these used 9.7 vCPU-hours.", "These runs were for 5 cuts of its faces together."]}}